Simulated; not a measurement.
{"formula": "C9H12ClN3O4", "space_group": "P-1", "property": "orbital make-up of the electronic states", "method": {"name": "r²SCAN+rVV10, with Löwdin's projections of the states", "program": "our DFT code", "known_error": "In our tests on 61 crystals, our DFT code and VASP agreed within 0.05 eV on a centre and 1 point on a share nine times in ten, but another choice of orbitals often changes a share by 10 to 60% of itself, and typically moves a centre by 0.1 eV, or by 0.3 for an early metal's d and 0.7 for a metal's p."}, "notes": ["Our DFT code projects the states on free atoms' orbitals, made orthogonal by Löwdin's method, and our own script averages over energy, so counts and shares are approximate.", "A shell's centre is the mean energy of the middle 80% of its filled states, over all its element's atoms, and its marks are the means around their 10% and 90% points. Its count includes its share of the bonds, so a formally empty shell has one too.", "What a shell has below the lowest energy that is counted, as in the 2s bands of N, O and F, is left out, so its count can be short.", "Energies are from the valence-band top, and states are counted down to −12 eV. A shell may have gaps between its marks, so its centre is a mean and needn't be a level. Weight in a distant band can pull a mark far out, and the centre too.", "The shares of the highest filled and the lowest empty state are means over any states that are degenerate with them. Those within 0.3 eV can differ, since a flatter band nearby can outweigh that state.", "The rest of the states lies in shells that aren't named, such as most elements' outer s, or in no orbital, as between the atoms.", "The remaining notes are on the crystal's structure and ground state.", "In a crystal of molecules, the gap in r²SCAN+rVV10 was typically 35 to 45% narrower than by G₀W₀ in our tests."], "structure": {"cell": {"a": 5.803, "b": 7.883, "c": 11.76, "alpha": 105.04, "beta": 93.02, "gamma": 90.27}, "sites": [["C", "2i", 0.0343, 0.2856, 0.3786], ["C", "2i", 0.0374, 0.2543, 0.6123], ["C", "2i", 0.0552, 0.2373, 0.7353], ["C", "2i", 0.094, 0.9063, 0.1201], ["C", "2i", 0.1451, 0.7998, 0.5824], ["C", "2i", 0.1454, 0.8153, 0.4675], ["C", "2i", 0.2177, 0.3525, 0.4555], ["C", "2i", 0.2229, 0.3378, 0.5722], ["C", "2i", 0.2945, 0.8421, 0.0434], ["H", "2i", 0.0309, 0.2981, 0.2891], ["H", "2i", 0.07, 0.1436, 0.9265], ["H", "2i", 0.0971, 0.0499, 0.1403], ["H", "2i", 0.1123, 0.6325, 0.9265], ["H", "2i", 0.2449, 0.9084, 0.2862], ["H", "2i", 0.2625, 0.5716, 0.0338], ["H", "2i", 0.2901, 0.8834, 0.4442], ["H", "2i", 0.3062, 0.9173, 0.9782], ["H", "2i", 0.3591, 0.4186, 0.4269], ["H", "2i", 0.4042, 0.6197, 0.9244], ["H", "2i", 0.3786, 0.3814, 0.7208], ["H", "2i", 0.4575, 0.857, 0.0958], ["O", "2i", 0.2251, 0.3036, 0.8027], ["O", "2i", 0.3342, 0.8621, 0.7659], ["O", "2i", 0.4053, 0.4041, 0.642], ["O", "2i", 0.472, 0.9737, 0.6329], ["N", "2i", 0.1087, 0.8556, 0.2304], ["N", "2i", 0.2661, 0.6545, 0.9776], ["N", "2i", 0.3281, 0.8821, 0.6656], ["Cl", "2i", 0.2488, 0.3887, 0.1343]], "relaxed_in": "r²SCAN+rVV10", "starting_structure": "a measured one from the Crystallography Open Database"}, "values": {"filled_shells": {"C 2p": {"electrons_per_atom": 2.7, "centre_eV": -4.99, "lower_mark_eV": -9.3, "upper_mark_eV": -1.0}, "H 1s": {"electrons_per_atom": 0.6, "centre_eV": -5.98, "lower_mark_eV": -9.9, "upper_mark_eV": -3.1}, "O 2p": {"electrons_per_atom": 4.5, "centre_eV": -3.59, "lower_mark_eV": -8.2, "upper_mark_eV": -0.8}, "N 2p": {"electrons_per_atom": 3.2, "centre_eV": -6.66, "lower_mark_eV": -9.5, "upper_mark_eV": -1.3}, "Cl 3p": {"electrons_per_atom": 5.7, "centre_eV": -0.65, "lower_mark_eV": -1.3, "upper_mark_eV": -0.4}}, "shares_within_0.3_eV_of_the_valence_band_top_percent": {"C 2p": 54, "O 2p": 29, "N 2p": 10, "Cl 3p": 5, "H 1s": 1, "the rest": 1}, "shares_within_0.3_eV_of_the_conduction_band_bottom_percent": {"O 2p": 44, "N 2p": 27, "C 2p": 25, "the rest": 3}, "shares_of_the_highest_filled_state_percent": {"C 2p": 53, "O 2p": 30, "N 2p": 12, "Cl 3p": 4, "H 1s": 1, "the rest": 1}, "shares_of_the_lowest_empty_state_percent": {"O 2p": 44, "N 2p": 26, "C 2p": 26, "the rest": 4}}, "ground_state": {"method": "r²SCAN+rVV10", "program": "our DFT code", "energy_above_hull_meV_per_atom": 275, "magnetic_order": "none"}, "run_times": {"this_property": ["Our DFT code, r²SCAN+rVV10 single point with density of states (58 atoms, 60 k-points, 400-point k-mesh for the density of states): 2.4 min on 16 vCPUs (AMD EPYC)."]}}